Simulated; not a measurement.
{"formula": "Sc5MnCu4", "space_group": "P4/mmm", "property": "plasma frequency and Fermi velocity", "method": {"name": "r²SCAN", "program": "The DFT code and BoltzTraP2 26.3.1", "known_error": "In our tests on 28 metals, its plasma frequencies missed the measured ones by 13% in the median and were mostly too high, most of all in the magnets Fe and FeSn, at 1.7 and 2.6 times the measured."}, "notes": ["BoltzTraP2 interpolated the bands from 287 irreducible k-points. The sums over the Fermi surface are at 300 K, without spin–orbit coupling, averaged over magnetic domains. The plasma frequency is Drude's, unscreened. All electrons are taken to have one mean free path λ, which isn't calculated. Correlations that make electrons heavier are left out.", "These are the figures of the magnetic order that is given, and can change much with that order.", "The remaining notes are on the crystal's structure and ground state.", "r²SCAN can give a metal moments that are too large, or that the real one lacks, and can choose the wrong order."], "caution": "The crystal's structure or ground state is in some doubt; see the notes after the results.", "structure": {"cell": {"a": 3.232, "c": 16.703}, "sites": [["Sc", "1a", 0, 0, 0], ["Sc", "2g", 0, 0, 0.1944], ["Sc", "2g", 0, 0, 0.3889], ["Mn", "1d", 0.5, 0.5, 0.5], ["Cu", "2h", 0.5, 0.5, 0.0957], ["Cu", "2h", 0.5, 0.5, 0.2934]], "relaxed_in": "r²SCAN", "starting_structure": "a calculated one from the Alexandria database"}, "values": {"plasma_frequency_eV": 3.58, "rms_fermi_velocity_1e5_m_per_s": 3.71, "resistivity_times_mean_free_path_1e-16_ohm_m2": 15.7, "lowest_plasma_frequency_eV": 1.83, "highest_plasma_frequency_eV": 4.19, "resistivity_times_mean_free_path_along_best_axis_1e-16_ohm_m2": 11.8, "resistivity_times_mean_free_path_along_worst_axis_1e-16_ohm_m2": 45.3}, "ground_state": {"method": "r²SCAN", "program": "dft", "energy_above_hull_meV_per_atom": 24, "magnetic_order": "antiferromagnetic"}, "notes_on_the_results": {"notes": ["The plasma frequency is 4.19 eV in the ab plane and 1.83 along c, with a root mean square of 3.58. On their own k-mesh, these sums have 0.62 states per eV and atom at the Fermi level.", "The resistivity times λ is 11.8 × 10⁻¹⁶ Ω m² in the ab plane and 45.3 along c, with a harmonic mean of 15.7.", "The remaining notes are on the crystal's structure and ground state.", "In its magnetic order, a distortion strains the crystal by up to 0.7%, which is averaged out in the structure that is given."]}, "run_times": {"this_property": ["r²SCAN single point with band energies, 7 runs (20 atoms, 264 k-points, spin-polarised): from 57 s (bands at 51 k-points) to 2.6 min (bands at 160 k-points) on 16 vCPUs (AMD EPYC), summing to 11 min.", "BoltzTraP2, band interpolation and Boltzmann transport, 3 runs (20 atoms, 30 bands): from 6 s (51 irreducible k-points) to 7 s (287 irreducible k-points) on 4 vCPUs (Intel Xeon), summing to 19 s.", "Together these used 3.0 vCPU-hours."]}}